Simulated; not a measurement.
{"formula": "Sr2Ti6O11N2", "space_group": "Cm", "property": "electric field gradients and quadrupole couplings", "method": {"name": "r²SCAN", "program": "dft", "known_error": "In our tests on 74 crystals, 83 quadrupole couplings of various elements lay typically 10% from the measured ones, and within 25% four times in five, though small ones can be far off."}, "notes": ["The gradients are for atoms at rest. Vzz is the tensor's principal value of largest size. A coupling is the size of eQVzz/h, for the isotope's tabulated quadrupole moment Q (Stone, IAEA, INDC(NDS)-0833, 2021). A site's number counts its element's sites in the structure's order.", "The remaining notes are on the crystal's structure and ground state.", "The gap in r²SCAN is typically 20 to 30% too narrow, by our tests."], "caution": "Some of these results are doubtful; see the notes after them.", "values": {"sites": {"Sr1": {"Vzz_1e21_V_per_m2": 8.19, "asymmetry": 0.92, "isotope": "87Sr", "quadrupole_coupling_size_MHz": 60.4, "highest_NQR_line_MHz": 9.35}, "Sr2": {"Vzz_1e21_V_per_m2": 8.04, "asymmetry": 0.59, "isotope": "87Sr", "quadrupole_coupling_size_MHz": 59.3, "highest_NQR_line_MHz": 9.59}, "Ti1": {"Vzz_1e21_V_per_m2": 2.43, "asymmetry": 0.34, "isotope": "49Ti", "quadrupole_coupling_size_MHz": 14.5, "highest_NQR_line_MHz": 3.08}, "Ti2": {"Vzz_1e21_V_per_m2": -6.39, "asymmetry": 0.05, "isotope": "49Ti", "quadrupole_coupling_size_MHz": 38.1, "highest_NQR_line_MHz": 8.17}, "Ti3": {"Vzz_1e21_V_per_m2": -2.22, "asymmetry": 0.37, "isotope": "49Ti", "quadrupole_coupling_size_MHz": 13.3, "highest_NQR_line_MHz": 2.8}, "Ti4": {"Vzz_1e21_V_per_m2": -5.8, "asymmetry": 0.29, "isotope": "49Ti", "quadrupole_coupling_size_MHz": 34.6, "highest_NQR_line_MHz": 7.36}, "Ti5": {"Vzz_1e21_V_per_m2": 4.69, "asymmetry": 0.31, "isotope": "49Ti", "quadrupole_coupling_size_MHz": 28.0, "highest_NQR_line_MHz": 5.94}, "Ti6": {"Vzz_1e21_V_per_m2": -2.7, "asymmetry": 0.25, "isotope": "49Ti", "quadrupole_coupling_size_MHz": 16.2, "highest_NQR_line_MHz": 3.44}, "O1": {"Vzz_1e21_V_per_m2": -1.78, "asymmetry": 0.84, "isotope": "17O", "quadrupole_coupling_size_MHz": 1.1, "highest_NQR_line_MHz": 0.299}, "O2": {"Vzz_1e21_V_per_m2": 1.62, "asymmetry": 0.55, "isotope": "17O", "quadrupole_coupling_size_MHz": 1.0, "highest_NQR_line_MHz": 0.286}, "O3": {"Vzz_1e21_V_per_m2": -1.79, "asymmetry": 0.03, "isotope": "17O", "quadrupole_coupling_size_MHz": 1.11, "highest_NQR_line_MHz": 0.333}, "O4": {"Vzz_1e21_V_per_m2": -0.93, "asymmetry": 0.46, "isotope": "17O", "quadrupole_coupling_size_MHz": 0.577, "highest_NQR_line_MHz": 0.166}, "O5": {"Vzz_1e21_V_per_m2": -2.77, "asymmetry": 0.17, "isotope": "17O", "quadrupole_coupling_size_MHz": 1.71, "highest_NQR_line_MHz": 0.511}, "O6": {"Vzz_1e21_V_per_m2": 1.02, "asymmetry": 0.78, "isotope": "17O", "quadrupole_coupling_size_MHz": 0.631, "highest_NQR_line_MHz": 0.173}, "O7": {"Vzz_1e21_V_per_m2": -1.2, "asymmetry": 0.13, "isotope": "17O", "quadrupole_coupling_size_MHz": 0.746, "highest_NQR_line_MHz": 0.223}, "O8": {"Vzz_1e21_V_per_m2": 1.06, "asymmetry": 0.58, "isotope": "17O", "quadrupole_coupling_size_MHz": 0.657, "highest_NQR_line_MHz": 0.186}, "O9": {"Vzz_1e21_V_per_m2": 1.26, "asymmetry": 0.76, "isotope": "17O", "quadrupole_coupling_size_MHz": 0.78, "highest_NQR_line_MHz": 0.215}, "O10": {"Vzz_1e21_V_per_m2": 2.08, "asymmetry": 0.67, "isotope": "17O", "quadrupole_coupling_size_MHz": 1.28, "highest_NQR_line_MHz": 0.359}, "O11": {"Vzz_1e21_V_per_m2": -3.16, "asymmetry": 0.39, "isotope": "17O", "quadrupole_coupling_size_MHz": 1.96, "highest_NQR_line_MHz": 0.571}, "N1": {"Vzz_1e21_V_per_m2": -1.14, "asymmetry": 0.75, "Vzz_axis": "towards a neighbouring Ti", "isotope": "14N", "quadrupole_coupling_size_MHz": 0.565, "highest_NQR_line_MHz": 0.53}, "N2": {"Vzz_1e21_V_per_m2": -0.73, "asymmetry": 0.83, "Vzz_axis": "along a", "isotope": "14N", "quadrupole_coupling_size_MHz": 0.363, "highest_NQR_line_MHz": 0.348}}}, "structure": {"cell": {"a": 14.854, "b": 3.848, "c": 9.23, "beta": 99.22}, "sites": [["Sr", "2a", 0, 0, 0], ["Sr", "2a", 0.0907, 0, 0.5389], ["Ti", "2a", 0.3032, 0, 0.9863], ["Ti", "2a", 0.3841, 0, 0.3098], ["Ti", "2a", 0.4256, 0, 0.6696], ["Ti", "2a", 0.6668, 0, 0.8524], ["Ti", "2a", 0.7202, 0, 0.1931], ["Ti", "2a", 0.7804, 0, 0.521], ["O", "2a", 0.3052, 0, 0.5201], ["O", "2a", 0.3957, 0, 0.8561], ["O", "2a", 0.4357, 0, 0.1494], ["O", "2a", 0.479, 0, 0.4711], ["O", "2a", 0.5484, 0, 0.749], ["O", "2a", 0.619, 0, 0.0438], ["O", "2a", 0.6752, 0, 0.3689], ["O", "2a", 0.7074, 0, 0.6548], ["O", "2a", 0.7969, 0, -0.0051], ["O", "2a", 0.8509, 0, 0.3321], ["O", "2a", 0.9069, 0, 0.6442], ["N", "2a", 0.1901, 0, 0.8611], ["N", "2a", 0.256, 0, 0.1792]], "relaxed_in": "r²SCAN", "starting_structure": "a calculated one from the Materials Project"}, "ground_state": {"method": "r²SCAN", "program": "dft", "energy_above_hull_meV_per_atom": 38, "magnetic_order": "none"}, "notes_on_the_results": {"notes": ["By Löwdin's projections, N1's p orbital along the axis of Vzz holds 1.41 electrons, and the two across it 1.37 each on average; N2's p orbital along the axis of Vzz holds 1.46 electrons, and the two across it 1.40 each on average. These counts move charge from anions to cations, so they compare only between sites with like neighbours, and to about 0.03 electron. In our tests an imbalance of under 0.2 electron followed the gradient poorly.", "Where the asymmetry is near 1, Vzz's sign and axis say little.", "The remaining notes are on the crystal's structure and ground state.", "Learned potentials relaxed some other structures of this formula and put them higher, and DFT didn't calculate them, so one may still be lower."]}, "run_times": {"this_property": ["r²SCAN single point with electric field gradients (21 atoms, 144 k-points): 15 s on 16 vCPUs (AMD EPYC).", "r²SCAN single point (21 atoms, 144 k-points): 21 s on 16 vCPUs (AMD EPYC).", "Together these used 9.6 vCPU-minutes."]}}